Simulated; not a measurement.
{"material": "amorphous Sb₅₃Te₄₇", "nominal_atomic_percent": {"Sb": 53.0, "Te": 47.0}, "how_its_cells_were_made": "A learned potential (a NEP) cooled 6 melts of about 100 atoms (starting temperature 1200 K) at 2.1 to 6.3 K/ps, under 0.3 GPa, and another, PET-MAD, annealed them. VASP, in r²SCAN+rVV10 without spin, then relaxed each glass's atoms and volume at 0 K. The melts were cooled under a load, which was chosen to bring six trial glasses near their measured densities. So fast a quench leaves more disorder than a real glass has, and the composition may really crystallise or unmix.", "remarks": ["Some of these results are doubtful; see the notes after them."], "cell": "Number 5 of 5. One cell's values scatter about the glass's.", "atoms_in_the_cell": {"Sb": 52, "Te": 46}, "structure": {"method": "A learned potential's quench, last relaxed in r²SCAN+rVV10 by our DFT code.", "cubic_cell_side_angstrom": 14.975, "positions_angstrom": {"Sb": [[10.7, 4.9, 0.51], [10.57, 2.31, 7.95], [1.19, 6.57, 13.78], [3.3, 4.55, 6.13], [12.74, 11.65, 5.69], [6.49, 2.97, 2.81], [9.45, 5.69, 5.42], [14.48, 14.46, 13.19], [11.05, 13.86, 4.66], [14.1, 8.4, 10.88], [0.63, 4.3, 2.55], [8.63, 8.59, 14.88], [8.47, 11.23, 11.11], [6.65, 9.59, 9.6], [8.21, 6.2, 11.53], [0.93, 7.93, 1.53], [1.26, 12.47, 6.12], [10.1, 11.67, 8.88], [10.17, 14.35, 7.45], [2.51, 8.74, 5.71], [13.51, 1.4, 9.97], [13.14, 10.62, 12.51], [2.85, 0.75, 4.39], [11.24, 4.0, 3.85], [10.99, 8.73, 8.65], [5.32, 7.97, 5.42], [8.89, 0.34, 10.8], [13.71, 7.61, 6.33], [6.67, 1.3, 14.84], [11.38, 2.08, 14.85], [5.1, 8.82, 0.45], [0.74, 0.7, 0.68], [12.62, 12.45, 10.05], [8.83, 1.52, 3.73], [1.12, 0.62, 11.08], [8.9, 2.56, 12.58], [6.72, 1.47, 9.21], [4.86, 0.21, 11.12], [3.71, 7.07, 9.76], [7.04, 14.19, 12.75], [1.32, 12.85, 10.19], [0.24, 5.01, 10.67], [12.07, 5.86, 13.05], [3.22, 4.46, 11.0], [0.73, 11.91, 12.9], [7.35, 12.23, 0.91], [13.62, 3.28, 12.42], [4.74, 12.05, 6.94], [0.31, 12.33, 2.19], [3.99, 2.03, 13.93], [11.7, 10.49, 1.58], [6.94, 14.36, 4.34]], "Te": [[1.48, 6.54, 7.4], [12.31, 2.18, 5.75], [5.44, 14.51, 1.79], [7.4, 5.56, 3.42], [14.82, 14.18, 4.26], [2.73, 6.36, 3.15], [11.86, 14.4, 12.06], [14.73, 3.49, 8.38], [8.29, 3.51, 6.83], [11.1, 9.2, 5.77], [10.28, 7.89, 2.02], [10.14, 8.22, 12.38], [13.37, 14.17, 7.88], [6.36, 3.49, 11.52], [6.58, 10.03, 2.55], [5.5, 6.02, 7.54], [6.83, 10.15, 6.37], [12.12, 6.05, 8.05], [3.77, 5.63, 13.88], [1.82, 8.63, 11.82], [5.24, 2.16, 5.3], [2.61, 10.05, 0.78], [10.58, 4.38, 11.04], [2.88, 10.27, 8.1], [3.43, 11.71, 4.37], [4.2, 12.56, 10.38], [8.88, 12.21, 3.97], [7.33, 14.08, 7.43], [13.31, 5.96, 3.75], [8.09, 5.4, 14.5], [0.97, 2.85, 5.02], [5.68, 7.91, 11.79], [12.98, 13.04, 0.8], [2.97, 14.35, 14.04], [13.27, 8.85, 14.75], [5.71, 11.09, 13.82], [0.83, 3.15, 14.13], [14.13, 9.86, 8.47], [13.28, 2.01, 2.06], [9.88, 11.28, 14.49], [14.22, 10.08, 3.67], [9.64, 0.32, 1.28], [3.03, 2.52, 1.7], [2.56, 14.76, 7.17], [3.47, 2.92, 8.49], [8.4, 7.5, 8.66]]}}, "density": {"method": "The volume that VASP's r²SCAN+rVV10 gave after the learned potential's quench.", "known_error": "It was about 4% under the measured density in 32 chalcogenide glasses and films.", "g_per_cm3": 6.03}, "thermal_conductivity": {"method": "Calculated by the harmonic theory of Allen and Feldman, in r²SCAN+rVV10 without spin, by our plane-wave PAW DFT code. That relaxed the cell's atoms again at its volume, to 0.003 eV/Å, and found its force constants by perturbation theory, at 300 eV and Γ. They were interpolated to 4×4×4 wavevectors. The long-ranged forces of the Born charges are left out in this cell, and the levels there are smeared by 0.05 eV. A mode's diffusivity sums its couplings to the others by the heat flux, and we gave that sum's delta function a Gaussian's standard deviation of 0.27 meV, which is four spacings of the lower half of the modes. The modes have Bose–Einstein statistics, and the structure is frozen at every temperature. Anharmonicity, the long free paths of sound waves, any electrons' heat and a film's interfaces are left out.", "known_error": "It usually reads low, and it failed its check on changes. For about 35 chalcogenide glasses and films at room temperature, it gave a median of about 0.75 of the measured value, and 0.6 to 1.15 for eight in ten. Most bulk selenides read about 0.7, as did Ge₂Sb₂Te₅, the best-measured film, while one laboratory's films and two Te-rich glasses mostly read high. It followed the changes among bulk Ge–Ga–Se glasses, but among like tellurides it did worse than assuming none. Other temperatures are unchecked, and many such glasses soften or crystallise below 600 K.", "at_300_k_w_per_m_k": 0.158, "along_x_y_and_z_at_300_k_w_per_m_k": [0.162, 0.163, 0.15], "by_temperature_w_per_m_k": {"100 K": 0.148, "150 K": 0.154, "200 K": 0.156, "250 K": 0.158, "300 K": 0.158, "400 K": 0.159, "500 K": 0.159, "600 K": 0.159}, "notes_on_the_results": {"cautions": ["Its response to a field was very uneven, or off by over 10% by the program's estimate, so it was run again without the field."]}}, "notes_on_the_results": {"remarks": ["5 of the 6 melts showed Bragg peaks at first, and ended amorphous only when cooled again, faster.", "1 of the 6 melts ended with crystallites or stacked layers, and is left out."]}, "run_times": ["r²SCAN+rVV10 relaxation, perturbation theory with a field and Allen–Feldman sums in our DFT code (98 atoms): 2,665 s on 16 vCPUs (AMD EPYC).", "r²SCAN+rVV10 relaxation, perturbation theory and Allen–Feldman sums in our DFT code (98 atoms): 2,690 s on 16 vCPUs (AMD EPYC)."]}